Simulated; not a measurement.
{"formula": "Sr7GeN6", "space_group": "Pbcn", "property": "surface energy and band edges", "of": {"face": "(1 0 0)", "termination": "Sr, with Sr at 0.23 Å and N at 0.68 Å beneath it as cut"}, "method": {"name": "r²SCAN on a slab, with HSE06 for the band edges that are marked so", "program": "dft", "known_error": "In our tests on ten faces, ionisation energies were on average 0.4 eV off in HSE06 and 0.8 in r²SCAN, and up to 1.1 and 1.7 too low (MgO), and seven faces' affinities 0.3 and 0.4 eV off on average, and up to 0.9 and 1.2; the surface energy is untested."}, "notes": ["The band edges are the crystal's own, and leave out the face's states in the gap.", "The cut breaks 17.6 Sr–N (2.48 to 3.17 Å) bonds per nm², for the two new faces together.", "The slab is bare and stoichiometric. A learned potential (PET-OMat) chose its cut and starting positions, from which r²SCAN relaxed it, with its middle held. A reconstruction may have been missed.", "The remaining notes are on the crystal's structure and ground state.", "The gap in r²SCAN is typically 20 to 30% too narrow, by our tests."], "caution": "Some of these results are doubtful; see the notes after them.", "values": {"surface_energy_J_per_m2": 0.9, "ionisation_energy_eV": 1.99, "electron_affinity_eV": 0.36, "ionisation_energy_hse06_eV": 2.22, "electron_affinity_hse06_eV": 0.07, "gap_at_face_eV": 0.6, "empty_surface_states_below_conduction_bottom_eV": 1.03, "tensile_surface_stress_averaged_over_directions_N_per_m": 0.1, "outer_atoms_move_out_from_slab_middle_A": {"Sr": -0.1}}, "structure": {"cell": {"a": 11.555, "b": 6.565, "c": 13.832}, "sites": [["Sr", "4c", 0, 0.0624, 0.25], ["Sr", "8d", 0.0383, 0.2367, 0.5211], ["Sr", "8d", 0.205, 0.3914, 0.1228], ["Sr", "8d", 0.2253, 0.3555, 0.8741], ["Ge", "4c", 0, 0.5725, 0.25], ["N", "8d", 0.0448, 0.4043, 0.3559], ["N", "8d", 0.1264, 0.2572, 0.7091], ["N", "8d", 0.1661, 0.0945, 0.9975]], "relaxed_in": "r²SCAN", "starting_structure": "a measured one from the Crystallography Open Database", "slab": {"atoms": 112, "thickness_A": 23.1, "surface_cell": {"a": 6.57, "b": 13.83, "gamma": 90.0}}}, "ground_state": {"method": "r²SCAN", "program": "dft", "energy_above_hull_meV_per_atom": 0, "magnetic_order": "none"}, "notes_on_the_results": {"notes": ["The lowest of the face's empty states lies only 1.39 eV under the vacuum level, and so may reach well outside the face.", "Another cut of this face gives 0.87 J/m²."]}, "run_times": {"this_property": ["The learned potential PET-OMat, first guess at the structure, which DFT may not use (56 atoms): 8 s on 4 vCPUs (Intel Xeon).", "The learned potential PET-OMat, screening and relaxations of candidate slabs, 5 runs: from 2.7 min (at most 128 atoms, 1 face) to 11 min (at most 128 atoms, 9 faces) on 16 vCPUs (AMD EPYC), summing to 28 min.", "r²SCAN relaxation in a fixed cell (56 atoms, 6 k-points, cell with vacuum, 6 steps): 82 s on 4 vCPUs (AMD EPYC).", "r²SCAN relaxation in a fixed cell, 10 runs (cell with vacuum): from 48 s (112 atoms, 3 k-points, 7 steps) to 11 min (280 atoms, 4 k-points, 7 steps) on 16 vCPUs, summing to 39 min.", "r²SCAN relaxation in a fixed cell (168 atoms, 2 k-points, cell with vacuum, 11 steps): 11 s on one H100 GPU.", "r²SCAN single point, 4 runs (56 atoms): from 57 s (40 k-points) to 99 s (15 k-points, cell with vacuum) on 4 vCPUs, summing to 5.3 min.", "r²SCAN single point, 19 runs: from 19 s (56 atoms, 6 k-points, cell with vacuum) to 11 min (280 atoms, 6 k-points, cell with vacuum) on 16 vCPUs, summing to 54 min.", "r²SCAN single point, 2 runs: 7 s (168 atoms, 6 k-points, cell with vacuum) and 9 s (56 atoms, 225 k-points) on one H100 GPU.", "r²SCAN single point with band energies, 5 runs (cell with vacuum): from 4.1 min (112 atoms, 15 k-points, bands at 14 k-points) to 14 min (280 atoms, 6 k-points, bands at 10 k-points) on 16 vCPUs (AMD EPYC), summing to 37 min.", "r²SCAN single point with band energies (56 atoms, 8 k-points, bands at 1 k-point): 38 s on 4 vCPUs (AMD EPYC).", "HSE06 single point with band energies (56 atoms, 6 k-points, bands at 1 k-point): 34 s on 32 vCPUs (AMD EPYC).", "HSE06 single point, 4 runs (cell with vacuum): from 2.6 min (56 atoms, 6 k-points) to 13 min (168 atoms, 2 k-points) on 16 vCPUs (AMD EPYC), summing to 23 min.", "Together these used 49 vCPU-hours and 27 s of an H100.", "These runs were for 8 cuts of its faces together."]}}